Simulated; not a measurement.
{"formula": "Sc2Ni2Rh4C", "space_group": "I4/mmm", "property": "optical response and colour of a metal", "method": {"name": "r²SCAN", "program": "dft", "known_error": "In our tests on 21 metals, its reflectance near 633 nm missed the measured one by 4 percentage points in the median, but by 19 to 28 in copper, TiN and AuAl₂, and in an earlier test by 38 in VN."}, "notes": ["The spectrum is that of independent particles, without local fields or spin–orbit coupling. The free electrons' damping isn't calculated, but taken as 0.1 eV. The transitions between bands are smeared by 0.1 eV, and their lifetimes, which would smooth peaks and dips, are left out.", "A reflectance is a flat surface's at normal incidence, and the colour is that of its mirror reflection in daylight. They and ε are means over polarisations. The film is free-standing and has that mean ε, and the sunlight is AM1.5G. The sphere is far smaller than the wavelength, and a value for a range is a mean over photon energy.", "These are the figures of the magnetic order that is given, and can change much with that order. The plasma energy and colour can be far off if the moments are false.", "The lowest plasmon is taken as the first energy at which ε₁ rises through zero with an ε₂ under 2, or under 5 if that zero is sharp. The strongest peak of energy loss can lie far higher. Over 8 eV ε₁ often grazes zero, so the plasmon can be many eV wide, and another zero could have counted. Its energy hasn't been tested against measurement.", "The remaining notes are on the crystal's structure and ground state.", "r²SCAN can give a metal moments that are too large, or that the real one lacks, and can choose the wrong order."], "structure": {"cell": {"a": 5.628, "c": 7.484}, "sites": [["Sc", "4d", 0, 0.5, 0.25], ["Ni", "4e", 0, 0, 0.2546], ["Rh", "8h", 0.255, 0.255, 0], ["C", "2a", 0, 0, 0]], "relaxed_in": "r²SCAN", "starting_structure": "a guess, made by putting other elements into another crystal's structure, and relaxing or resizing it with learned potentials"}, "values": {"unscreened_plasma_energy_of_free_electrons_eV": 3.92, "least_unscreened_plasma_energy_over_polarisations_eV": 3.36, "polarisation_of_plasmon_and_onset": "across c", "lowest_plasmon_eV": 13.03, "interband_onset_eV": null, "reflectance_percent": {"450 nm": 52, "550 nm": 56, "633 nm": 57, "650 nm": 57}, "permittivity_at_633_nm": {"ε1": 3.4, "ε2": 28}, "interband_ε2": {"0.5 eV": 39, "0.75 eV": 26, "1 eV": 20, "1.25 eV": 29, "1.5 eV": 32, "2 eV": 28, "3 eV": 16, "5 eV": 10}, "colour_CIELAB": {"L*": 79, "a*": 1, "b*": 3, "C*": 4}, "sunlight_absorbed_by_an_opaque_piece_percent": 44, "daylight_through_a_10_nm_film_percent": 19, "width_of_hyperbolic_range_eV": 0.0, "absorption_of_a_small_sphere_in_water_um2_per_um3": {"400 to 700 nm": 12, "700 to 1350 nm": 3.9}, "mean_interband_ε2_from_800_to_2500_nm": 27}, "ground_state": {"method": "r²SCAN", "program": "dft", "energy_above_hull_meV_per_atom": 0, "magnetic_order": "ferromagnetic"}, "notes_on_the_results": {"notes": ["The free electrons' plasma energy is 3.92 eV (4.2 across c and 3.4 along c). The plasmon is given for light polarised across c, where the crystal conducts best. That polarisation's ε₁ first rises through zero at 0.93 eV, but with an ε₂ of 23 that is too damped to count as a plasmon. The lowest zero that is sharp, or has little loss, is the plasmon at 13.03 eV.", "Up to 8 eV, the mean ε₂ of the transitions between bands has a local peak of 32 at 1.5 eV. For light polarised across c, the ε₂ of the transitions between bands is already over 1 at 0.3 eV, the lowest energy that is looked at, so no onset is given. A clear window, in which it stays under 1 just above the plasmon, is looked for only where the plasmon lies under 5 eV.", "At 633 nm, depending on the polarisation, it reflects 56% across c and 59% along c, a contrast of 3 points.", "The absorption of a small sphere of it in water has no strong, clear peak between 0.5 and 5 eV, but rises to 52 μm² per μm³ by 5 eV. The sphere's plasmon needs ε₁ near −3.5 and a small ε₂.", "From 3.27 eV to 3.70 eV, ε₁ is negative for one polarisation and positive for another, and that is the widest of several such stretches. But to count as hyperbolic it has to be larger in size than ε₂ in both, and no such range is 0.05 eV wide. Within that stretch it comes nearest at 3.34 eV, where ε is 0.97 + 16i across c and −1.1 + 17i along c."]}, "run_times": {"this_property": ["r²SCAN single point with independent-particle optics (9 atoms, 9×9×9 k-mesh, 144 bands, k·p interpolation between the k-points, spin-polarised): 3.8 min on 4 vCPUs (AMD EPYC)."]}}